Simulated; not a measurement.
{"formula": "MnUSe3", "space_group": "Cmcm", "property": "orbital make-up of the electronic states", "method": {"name": "r²SCAN, with Löwdin's projections of the states", "program": "our DFT code", "known_error": "In our tests on 61 crystals, our DFT code and VASP agreed within 0.05 eV on a centre and 1 point on a share nine times in ten, but another choice of orbitals often changes a share by 10 to 60% of itself, and typically moves a centre by 0.1 eV, or by 0.3 for an early metal's d and 0.7 for a metal's p."}, "notes": ["Our DFT code projects the states on free atoms' orbitals, made orthogonal by Löwdin's method, and our own script averages over energy, so counts and shares are approximate.", "A shell's centre is the mean energy of the middle 80% of its filled states, over all its element's atoms, and its marks are the means around their 10% and 90% points. Its count includes its share of the bonds, so a formally empty shell has one too.", "Energies are from the valence-band top, and states are counted down to −12 eV, or −17 for U 6d and Se 4p. A shell may have gaps between its marks, so its centre is a mean and needn't be a level. Weight in a distant band can pull a mark far out, and the centre too.", "In reality the 5f states of U are much changed by spin–orbit coupling and by correlation, which are left out, so their figures are only a rough guide.", "The shares of the highest filled and the lowest empty state are means over any states that are degenerate with them. Those within 0.3 eV can differ, since a flatter band nearby can outweigh that state.", "The rest of the states lies in shells that aren't named, such as most elements' outer s, or in no orbital, as between the atoms. Most metals' empty p shells aren't projected on, so their neighbours' counts and shares take in part of that weight.", "The d shell of U is wide enough to take in part of the neighbours' states, so its weight in the filled states can be too high.", "These states are calculated without spin–orbit coupling, which would split Se 4p, and could mix or swap the make-up of the band edges.", "The remaining notes are on the crystal's structure and ground state.", "A partly filled 5f shell has several states in r²SCAN, and a calculation can end in one that is up to 0.1 eV per atom above the lowest, with another gap and another ranking of the magnetic orders.", "The ground state's moments on uranium are the spins alone, without the orbital moments that spin–orbit coupling brings. The real moments on uranium, and their order, may be quite different, or they may vanish.", "r²SCAN puts the filled 5f levels of uranium too high and the empty ones too low, so the real gap may be much wider than r²SCAN's.", "The ground state's two gaps alone don't show whether spin–orbit coupling has inverted the bands.", "With spin–orbit coupling a gap in r²SCAN is usually too narrow, unless the bands are inverted, so it needn't be nearer the real one than the gap without.", "r²SCAN can choose the wrong magnetic order, or give one to a crystal that really has none."], "caution": "The crystal's structure or ground state is in some doubt; see the notes after the results.", "values": {"filled_shells": {"Mn 3d": {"electrons_per_atom": 5.3, "centre_eV": -3.18, "lower_mark_eV": -4.4, "upper_mark_eV": -1.3}, "U 6d": {"electrons_per_atom": 2.3, "centre_eV": null, "lower_mark_eV": null, "upper_mark_eV": -1.4}, "U 5f": {"electrons_per_atom": 2.9, "centre_eV": -0.91, "lower_mark_eV": -2.6, "upper_mark_eV": -0.3}, "Se 4p": {"electrons_per_atom": 4.6, "centre_eV": -2.91, "lower_mark_eV": -4.8, "upper_mark_eV": -1.0}}, "shares_within_0.3_eV_of_the_valence_band_top_percent": {"U 5f": 52, "Se 4p": 34, "Mn 3d": 8, "U 6d": 3, "the rest": 2}, "shares_within_0.3_eV_of_the_conduction_band_bottom_percent": {"U 5f": 84, "Se 4p": 10, "U 6d": 3, "Mn 3d": 2, "the rest": 2}, "shares_of_the_highest_filled_state_percent": {"Se 4p": 94, "U 5f": 3, "U 6d": 1, "the rest": 2}, "shares_of_the_lowest_empty_state_percent": {"U 5f": 91, "Se 4p": 5, "U 6d": 1, "Mn 3d": 1, "the rest": 2}}, "structure": {"cell": {"a": 3.937, "b": 12.617, "c": 9.317}, "sites": [["Mn", "4a", 0, 0, 0], ["U", "4c", 0, 0.2484, 0.25], ["Se", "4c", 0, 0.913, 0.25], ["Se", "8f", 0, 0.3564, 0.5605]], "relaxed_in": "r²SCAN", "starting_structure": "a measured one from the Crystallography Open Database"}, "ground_state": {"method": "r²SCAN", "program": "our DFT code", "energy_above_hull_meV_per_atom": 7, "magnetic_order": "antiferromagnetic", "kind_of_order_is_decided_in_this_method": false}, "notes_on_the_results": {"notes": ["Part of U 6d lies far down, among the s bands, which pull its lower mark down to −12.9 eV, and can pull its centre too, which comes out at −4.50 eV, so neither is given as a value.", "The remaining notes are on the crystal's structure and ground state.", "The magnetic order is undecided, since the lowest states are too close to rank with confidence.", "The gap depends on the order: in r²SCAN and on the same k-points, another state, with a net moment of 2.0 μB per formula unit, has a gap that is 0.08 eV narrower."]}, "run_times": {"this_property": ["Our DFT code, r²SCAN single point with density of states (10 atoms, 256 k-points, 1,350-point k-mesh for the density of states, spin-polarised): 9.6 min on 16 vCPUs (AMD EPYC)."]}}